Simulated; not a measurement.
{"formula": "Zn8TeSe7", "space_group": "F-43m", "property": "a calculation that gave no result", "of": {"calculation": "a search for hops in a learned potential", "settings": {"ion": "Se", "by": "interstitial"}}, "method": {"name": "a search for hops in a learned potential, for the crystal as relaxed in r²SCAN", "program": "UPET 0.3.1, and the DFT code"}, "notes": ["The remaining notes are on the crystal's structure and ground state.", "The gap in r²SCAN is typically 20 to 30% too narrow, by our tests.", "With spin–orbit coupling a gap in r²SCAN is usually too narrow, so it needn't be nearer the real one than the gap without."], "caution": "Some of these results are doubtful; see the notes after them.", "structure": {"cell": {"a": 11.449}, "sites": [["Zn", "16e", 0.1299, 0.1299, 0.1299], ["Zn", "16e", 0.6247, 0.6247, 0.6247], ["Te", "4a", 0, 0, 0], ["Se", "4b", 0.5, 0.5, 0.5], ["Se", "24g", 0.5005, 0.25, 0.25]], "relaxed_in": "r²SCAN", "starting_structure": "an ordered model of a disordered alloy, made by putting other elements into a structure from the Materials Project or the Crystallography Open Database and relaxing it with the learned potential PET-OMat"}, "ground_state": {"method": "r²SCAN", "program": "dft", "energy_above_hull_meV_per_atom": 13, "magnetic_order": "none"}, "notes_on_the_results": {"notes": ["No barrier is given for interstitial Se, since the search in the learned potential failed to reach the saddle of a hop that may decide the barrier, and a second search, in PET-OMat, gave no sound path either. So DFT had no sound path to calculate. The search ran in the learned potential PET-MAD, in a supercell of 64 atoms that repeats every 11.4 Å, with the crystal's lattice held. The interstitial and its saddles were then relaxed again in a cell of 256 atoms (19.8 Å), whose energies are given. The potential has no notion of charge. The interstitial can rest in several forms. Form A is a pair of Se atoms 2.33 Å apart that share one Se2 site. Form B, which is 0.07 eV higher, is a pair of Se atoms 2.39 Å apart that share one Se2 site. Form C, which is 0.07 eV higher, is a pair of Se atoms 2.35 Å apart that share one Se1 site. Form D, which is 0.33 eV higher, is a pair of Se atoms 2.41 Å apart that share one Se2 site. Energies are counted from the interstitial's lowest form. The interstitial's lowest hops are one from form A to form A, of 1.15 Å along ⟨110⟩, with its saddle at 0.07 eV; one from form A to form A, of 1.36 Å along ⟨110⟩, at 0.13 eV; one from form C to form C, in which 2 atoms move together, by 1.74 and 0.82 Å, at 0.19 eV; one from form B to form C, in which 3 atoms move together, by 1.70, 1.22 and 1.22 Å, at 0.20 eV; one from form A to form A, in which 3 atoms move together, by 1.80, 1.21 and 1.21 Å, at 0.22 eV. Of 36 candidate hops, 18 were followed to a saddle, and 12 of those proved to be several hops in a row. As the potential relaxes them, without DFT, the hops that it followed to a saddle cross the crystal in all three directions at 0.20 eV, which is at best an upper limit. That figure doesn't count as a value. Halfway along, and roughly relaxed by the potential in the smaller cell, 2 hops whose saddles weren't reached lie at 0.18 eV and 0.19 eV. The search broke down there, so that is no result. Their bands had their highest images at 5.84 eV and 13.38 eV when given up, which is no result either. The search was then repeated with PET-OMat as the potential. As the potential relaxes them, without DFT, the hops that it followed to a saddle cross the crystal in all three directions at 0.41 eV, which is at best an upper limit. That figure doesn't count as a value. Halfway along, and roughly relaxed by the potential in the smaller cell, one hop whose saddle wasn't reached lies at 0.42 eV. The search broke down there, so that is no result. Its band had its highest image at 6.12 eV when given up, which is no result either. Every barrier, place, length and energy here, but the perfect crystal's, comes from structures that the learned potential relaxed and DFT didn't. Fixed settings of the search for hops, unless a run says otherwise: BFGS relaxes the defect's forms to 0.015 eV/Å or for 150 steps, whichever comes first. A band starts with 5 to 9 images between its ends, and has springs of 1 eV/Å² and the improved tangent. FIRE moves it to 0.3 eV/Å or for 25 steps, and then, with its top image climbing and looser limits for the others, to 0.04 eV/Å or for 80 steps. A band that passes a resting place is split there. A top image that hasn't settled is then moved on its own, by BFGS. A hop is given up if its ends relax to other places, if over 0.12 eV/Å is left on its top image, or if an atom jumps over 2.2 Å between images. In a larger cell BFGS relaxes each form and saddle to 0.01 eV/Å or for 110 steps, with a saddle kept from moving along its band. Any band still running 120 minutes into the search is stopped, and so is any relaxation at 180 minutes. Within one search, any second potential only recalculates the energies, with no atom moved, and its figures aren't given here.", "In hindsight, the atoms don't move in step in the hop whose moves are 1.74 and 0.82 Å, though they're said to move together. At the top of its path, at least one of them has under a third of the fastest one's pace, for the length of its move."]}, "run_times": {"this_calculation": ["The learned potential PET-MAD, relaxations and nudged elastic bands for an interstitial's hops (65 atoms, at least 18 paths, minima and saddles relaxed again with 257 atoms): 26 min on 16 vCPUs (AMD EPYC).", "The learned potential PET-OMat, relaxations and nudged elastic bands for an interstitial's hops (65 atoms, at least 15 paths, minima and saddles relaxed again with 257 atoms): 8.0 min on 16 vCPUs (Intel Xeon).", "Together these used 9.1 vCPU-hours."]}}